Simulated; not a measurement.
{"formula": "Rb2S", "space_group": "Pnma", "property": "electric field gradients and quadrupole couplings", "method": {"name": "r²SCAN+rVV10", "program": "dft", "known_error": "In our tests on 74 crystals, 83 quadrupole couplings of various elements lay typically 10% from the measured ones, and within 25% four times in five, though small ones can be far off."}, "notes": ["The gradients are for atoms at rest. Vzz is the tensor's principal value of largest size. A coupling is the size of eQVzz/h, for the isotope's tabulated quadrupole moment Q (Stone, IAEA, INDC(NDS)-0833, 2021). A site's number counts its element's sites in the structure's order.", "The remaining notes are on the crystal's structure and ground state.", "The gap in r²SCAN+rVV10 is typically 20 to 30% too narrow, by our tests."], "structure": {"cell": {"a": 8.141, "b": 5.066, "c": 9.916}, "sites": [["Rb", "4c", 0.0254, 0.25, 0.1759], ["Rb", "4c", 0.1501, 0.25, 0.5743], ["S", "4c", 0.2473, 0.25, 0.889]], "relaxed_in": "r²SCAN+rVV10", "starting_structure": "a calculated one from the Materials Project"}, "values": {"sites": {"Rb1": {"Vzz_1e21_V_per_m2": 2.82, "asymmetry": 0.58, "Vzz_axis": "towards a neighbouring S", "isotope": "87Rb", "quadrupole_coupling_size_MHz": 9.09, "highest_NQR_line_MHz": 4.79}, "Rb2": {"Vzz_1e21_V_per_m2": -4.13, "asymmetry": 0.3, "Vzz_axis": "at 30° to its shortest bond (to S)", "isotope": "87Rb", "quadrupole_coupling_size_MHz": 13.3, "highest_NQR_line_MHz": 6.77}, "S": {"Vzz_1e21_V_per_m2": 0.78, "asymmetry": 0.78, "isotope": "33S", "quadrupole_coupling_size_MHz": 1.31, "highest_NQR_line_MHz": 0.72}}}, "ground_state": {"method": "r²SCAN+rVV10", "program": "dft", "energy_above_hull_meV_per_atom": 0, "magnetic_order": "none"}, "run_times": {"this_property": ["r²SCAN+rVV10 single point with electric field gradients (12 atoms, 108 k-points): 17 s on 4 vCPUs (AMD EPYC)."]}}